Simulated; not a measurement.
{"formula": "Y3CuZn3", "space_group": "C2/m", "property": "relaxed structure and formation energy", "method": {"name": "r²SCAN", "program": "dft", "known_error": "On alloys and other crystals with few anions or none in our tests, it missed measured formation enthalpies by 0.05 eV per atom and volumes by 1.5% on average. Its competing phases and elements may have used any of our builds. Put on one zero, their energies agreed within 0.13 meV per atom in nine of ten, but about one magnetic run in fifty ended in another state."}, "notes": ["A learned potential took the relaxation's first steps, and DFT finished it. No distortion of lower symmetry was looked for, except any that an order of spins or orbitals brings, so the crystal may be unstable against one.", "The hull is built from a list of measured and predicted phases of these elements, in the same method. Most of those were relaxed by a learned potential and then loosely by DFT, which in a few left the potential's cell as it was.", "In our tests the cohesive energies of 22 transition metals missed by 0.4 eV per atom on average, and a compound carries its elements' errors in proportion.", "The states at the Fermi level are averaged over about 0.1 eV.", "A label such as Y1 counts that element's sites, in the structure's order.", "The formation energy is relative to hcp Y (ferromagnetic in r²SCAN, unlike the real metal; the moments lower that metal by about 40 meV per Y atom), fcc Cu and hcp Zn.", "Our list of phases has no other structure of this formula, so none was compared."], "structure": {"cell": {"a": 9.876, "b": 4.421, "c": 14.535, "beta": 109.22}, "sites": [["Y", "4i", 0.041, 0, 0.3872], ["Y", "4i", 0.1074, 0, 0.9236], ["Y", "4i", 0.2596, 0, 0.2314], ["Cu", "4i", 0.2503, 0, 0.6024], ["Zn", "4i", 0.3642, 0, 0.4558], ["Zn", "4i", 0.3995, 0, 0.9207], ["Zn", "4i", 0.4436, 0, 0.7619]], "relaxed_in": "r²SCAN", "before_relaxation": {"source": "a calculated one from the Alexandria database", "space_group": "C2/m", "cell": {"a": 10.012, "b": 4.424, "c": 14.629, "beta": 109.05}, "sites": [["Y", "4i", 0.0399, 0, 0.3865], ["Y", "4i", 0.1074, 0, 0.9233], ["Y", "4i", 0.2558, 0, 0.2314], ["Cu", "4i", 0.251, 0, 0.6046], ["Zn", "4i", 0.3638, 0, 0.4555], ["Zn", "4i", 0.3972, 0, 0.9211], ["Zn", "4i", 0.4502, 0, 0.763]]}}, "values": {"formation_energy_eV_per_atom": -0.335, "energy_above_hull_meV_per_atom": 38, "cohesive_energy_eV_per_atom": 3.29, "band_gap_eV": 0.0, "states_at_fermi_level_per_eV_per_atom": 0.6, "unenhanced_sommerfeld_coefficient_mJ_per_K2_per_mol_of_atoms": 1.42, "density_g_per_cm3": 5.83, "volume_Å3_per_atom": 21.4, "magnetic_order": "none", "dimensions_of_bonding": 3, "is_polar": false, "nearest_neighbours_Å": {"Cu–Zn": 2.47, "Zn–Zn": 2.49, "Y–Zn": 2.9, "Y–Cu": 2.93}, "neighbours": {"Y1": "4 Cu (1 at 2.93, 2 at 2.99 and 1 at 3.13 Å), 7 Zn at 3.01 to 3.17 Å and 4 Y (1 at 3.61, 1 at 3.63 and 2 at 3.69 Å)", "Y2": "7 Zn at 2.90 to 3.24 Å and 6 Y (1 at 3.54, 1 at 3.58 and 4 at 3.69 Å)", "Y3": "6 Zn at 2.90 to 3.16 Å, 2 Cu at 3.30 Å and 6 Y (1 at 3.58, 1 at 3.61 and 4 at 3.69 Å)", "Cu": "4 Zn (1 at 2.47, 2 at 2.50 and 1 at 2.72 Å) and 6 Y at 2.93 to 3.30 Å", "Zn1": "3 Cu (2 at 2.50 and 1 at 2.72 Å), 1 Zn at 2.56 Å and 6 Y at 3.01 to 3.17 Å", "Zn2": "2 Zn at 2.49 and 2.50 Å (122° apart) and 7 Y at 2.90 to 3.18 Å", "Zn3": "1 Cu at 2.47 Å, 1 Zn at 2.49 Å (Cu–Zn–Zn 124°) and 7 Y at 2.90 to 3.24 Å"}, "shortest_distances_of_other_pairs_Å": {"Cu–Cu": 3.71}, "lowest_mixture_of_other_formulas": [{"formula": "YZn2", "space_group": "Imma", "share_of_atoms": 0.429, "formation_energy_eV_per_atom": -0.453, "structure_is_by_analogy": true}, {"formula": "YCu", "space_group": "Pnma", "share_of_atoms": 0.286, "formation_energy_eV_per_atom": -0.242, "structure_is_from": "the Materials Project"}, {"formula": "YZn", "space_group": "Pm-3m", "share_of_atoms": 0.286, "formation_energy_eV_per_atom": -0.385, "structure_is_from": "the Materials Project"}], "energy_above_that_mixture_meV_per_atom": 38}, "notes_on_the_results": {"notes": ["No lower state came from starting with parallel or opposed spins."]}, "run_times": {"relaxation_and_ground_state": ["The learned potential PET-MAD, first guess at the structure, which DFT may not use (14 atoms): 12 s on 4 vCPUs (Intel Xeon).", "r²SCAN single point, 2 runs (14 atoms): 51 s (120 k-points, light settings) and 1.9 min (36 k-points, spin-polarised) on 4 vCPUs (Intel Xeon).", "r²SCAN single point, 10 runs (14 atoms): from 14 s to 31 s (both of those: 120 k-points, spin-polarised, light settings) on 16 vCPUs, summing to 3.2 min.", "r²SCAN relaxation (14 atoms, 144 k-points, 8 steps): 17 s on 16 vCPUs (AMD EPYC).", "r²SCAN single point with band energies (14 atoms, 162 k-points, bands at 236 k-points): 30 s on 16 vCPUs (AMD EPYC).", "Together these used 75 vCPU-minutes."]}}